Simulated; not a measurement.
{"formula": "HfZr2NiIr2Ga3", "space_group": "Amm2", "property": "orbital make-up of the electronic states", "method": {"name": "r²SCAN, with Löwdin's projections of the states", "program": "our DFT code", "known_error": "In our tests on 61 crystals, our DFT code and VASP agreed within 0.05 eV on a centre and 1 point on a share nine times in ten, but another choice of orbitals often changes a share by 10 to 60% of itself, and typically moves a centre by 0.1 eV, or by 0.3 for an early metal's d and 0.7 for a metal's p."}, "notes": ["Our DFT code projects the states on free atoms' orbitals, made orthogonal by Löwdin's method, and our own script averages over energy, so counts and shares are approximate.", "A shell's centre is the mean energy of the middle 80% of its filled states, over all its element's atoms, and its marks are the means around their 10% and 90% points. Its count includes its share of the bonds, so a formally empty shell has one too.", "Energies are from the Fermi level, and states are counted down to −12 eV, or −17 for Hf 5d, Zr 4d, Ga 4s and Ga 4p. A shell may have gaps between its marks, so its centre is a mean and needn't be a level. Weight in a distant band can pull a mark far out, and the centre too.", "Densities of states are of both spins, and are converged to about 5%, except beside narrow peaks and in dips. Those at the Fermi level are averaged over about 0.1 eV, so beside a steep edge they take in its tail.", "The rest of the states lies in shells that aren't named, such as most elements' outer s, or in no orbital, as between the atoms. Most metals' empty p shells aren't projected on, so their neighbours' counts and shares take in part of that weight.", "These states are calculated without spin–orbit coupling, which would split Hf 5d and Ir 5d."], "values": {"filled_shells": {"Hf 5d": {"electrons_per_atom": 3.0, "centre_eV": -2.92, "lower_mark_eV": -6.2, "upper_mark_eV": -0.5}, "Zr 4d": {"electrons_per_atom": 3.0, "centre_eV": -2.72, "lower_mark_eV": -5.8, "upper_mark_eV": -0.5}, "Ni 3d": {"electrons_per_atom": 8.8, "centre_eV": -2.06, "lower_mark_eV": -3.2, "upper_mark_eV": -1.0}, "Ir 5d": {"electrons_per_atom": 7.9, "centre_eV": -3.24, "lower_mark_eV": -4.7, "upper_mark_eV": -1.7}, "Ga 4s": {"electrons_per_atom": 1.1, "centre_eV": -6.92, "lower_mark_eV": -9.0, "upper_mark_eV": -2.7}, "Ga 4p": {"electrons_per_atom": 2.4, "centre_eV": -3.08, "lower_mark_eV": -6.6, "upper_mark_eV": -0.5}}, "states_at_the_fermi_level_per_eV_per_atom": 0.36, "mean_states_per_eV_per_atom_in_ranges_from_the_fermi_level": {"−1.5 to 0 eV": 0.63, "−0.3 to 0 eV": 0.53, "0 to 0.3 eV": 0.23, "0 to 1.5 eV": 0.42}, "shares_at_the_fermi_level_percent": {"Ga 4p": 27, "Zr 4d": 26, "Ir 5d": 21, "Hf 5d": 11, "Ni 3d": 8, "Ga 4s": 1, "the rest": 6}, "states_at_the_fermi_level_per_eV_per_atom_of_its_element": {"Hf 5d": 0.36, "Zr 4d": 0.42, "Ni 3d": 0.27, "Ir 5d": 0.35, "Ga 4s": 0.012, "Ga 4p": 0.29}}, "structure": {"cell": {"a": 3.265, "b": 12.52, "c": 7.257}, "sites": [["Hf", "2a", 0, 0, 0], ["Zr", "4d", 0, 0.1955, 0.4146], ["Ni", "2a", 0, 0, 0.611], ["Ir", "4e", 0.5, 0.1654, 0.1093], ["Ga", "2b", 0.5, 0, 0.3497], ["Ga", "4e", 0.5, 0.1301, 0.741]], "relaxed_in": "r²SCAN", "starting_structure": "a calculated one from the Open Quantum Materials Database"}, "ground_state": {"method": "r²SCAN", "program": "our DFT code", "energy_above_hull_meV_per_atom": 1, "magnetic_order": "none"}, "notes_on_the_results": {"notes": ["Within 1.5 eV of the Fermi level the density of states, per eV and atom and averaged over about 0.1 eV, is highest (0.86) at −0.95 eV. Within 1.5 eV of the Fermi level it is lowest (0.22) at +0.15 eV."]}, "run_times": {"this_property": ["Our DFT code, r²SCAN single point with density of states (9 atoms, 396 k-points, 2,420-point k-mesh for the density of states): 60 s on 16 vCPUs (AMD EPYC)."]}}